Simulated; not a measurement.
{"formula": "C4H14O6P2Sn", "space_group": "P2_1/c", "property": "lattice thermal conductivity", "of": {"temperature_K": 600}, "method": {"name": "the phonons' Boltzmann equation with three-phonon, four-phonon and isotope scattering, and wave-like tunnelling between branches, on forces from r²SCAN+rVV10", "program": "The DFT code, phono3py 4.13 and FourPhonon 1.3, with our own scripts for the force constants", "known_error": "In our tests near 300 K, some in PBEsol, crystals that were too anharmonic for this method or had imaginary modes came out at 0.3 to 4 times the measured value."}, "notes": ["An element's sites are numbered in the order in which the structure lists them.", "Wavevectors q are in the reciprocal axes of the conventional cell.", "The values leave out spin–orbit coupling.", "The remaining notes are on the crystal's structure and ground state.", "The gap in r²SCAN+rVV10 is typically 20 to 30% too narrow, by our tests."], "caution": "Some of these results are doubtful; see the notes after them.", "values": {"conductivity_W_per_m_K": null}, "structure": {"cell": {"a": 5.157, "b": 16.126, "c": 7.79, "beta": 127.22}, "sites": [["Sn", "2a", 0, 0, 0], ["H", "4e", 0.1258, 0.209, 0.7978], ["H", "4e", 0.1425, 0.6065, 0.0237], ["H", "4e", 0.2829, 0.1904, 0.3112], ["H", "4e", 0.2486, 0.2243, 0.5151], ["H", "4e", 0.255, 0.6489, 0.6775], ["H", "4e", 0.4393, 0.5708, 0.883], ["H", "4e", 0.4399, 0.0823, 0.7866], ["C", "4e", 0.1389, 0.2266, 0.3439], ["C", "4e", 0.3565, 0.5866, 0.7211], ["P", "4e", 0.2527, 0.6046, 0.2384], ["O", "4e", 0.0454, 0.5416, 0.2479], ["O", "4e", 0.1914, 0.6959, 0.2835], ["O", "4e", 0.3831, 0.0942, 0.1109]], "relaxed_in": "r²SCAN+rVV10", "starting_structure": "a measured one from the Crystallography Open Database"}, "ground_state": {"method": "r²SCAN+rVV10", "program": "dft", "energy_above_hull_meV_per_atom": 133, "magnetic_order": "none"}, "notes_on_the_results": {"notes": ["The conductivity isn't settled, since at 600 K the calculated widths of its phonons are on average 75.9% of their frequencies, counting none as over 100%, and we trust this perturbation theory only up to 8%. Without four-phonon scattering, whose calculated rates are unsure once they are so high, the mean width would be 14.1%. The fitted force constants give no imaginary phonon.", "Much of the heat would pass by tunnelling between modes, which this method overestimates in a crystal of weakly bound layers, chains or molecules. The solution itself came to 3.40 W/(m K), as a mean over directions. That and the figures below may be far off, and count as no values. In our tests, crystals that were too anharmonic mostly came out at 0.4 to 0.9 times their measured conductivities, but CuI at 4 times. The force constants were fitted to the forces in 70 randomly displaced supercells, with Born charges found by perturbation theory with r²SCAN.", "By direction, the solution came to 2.90 W/(m K) along a, 3.08 along b and 4.48 along c, and its principal values are 2.55, 3.08 and 4.58. The lowest lies 13° from the normal to b and c. The lowest isn't settled, since much of it is tunnelling between modes, which this method overestimates across weakly bound layers or chains. The middle principal value, 3.08, may be too high, since 100% of it is tunnelling between modes, which this method overestimates across weakly bound chains or molecules.", "The heat capacity is 2.78 MJ/(m³ K). In displacements as large as classical thermal motion's, the cubic forces are 22% of the harmonic ones. The strongest bonds set that figure, which says little of a loosely held atom. Over all the modes, most of which carry little heat, the phonons' widths are on average 75.9% of their frequencies, and would be 14.1% without four-phonon scattering. Four-phonon collisions make 85% of the scattering of those that carry the heat.", "Half of the heat is carried by phonons below 49 cm⁻¹, and nine tenths below 1088, in a spectrum that reaches 3162 and whose widest gap runs from 1498 to 2461. Half is carried by free paths of over 0.11 nm, in modes that hold 0.71% of the heat capacity. Half is carried by phonons that are faster than 1.5 km/s, and half by those that live longer than 0.09 ps. These medians follow whichever modes still carry the heat, so more scattering can raise them.", "By frequency, in steps of 200 cm⁻¹ from zero, the shares of the heat are 57, 1, 19, 0, 1 and 19%, with 3% above 1200. By branch, counted from the lowest at each wavevector, the first 6 carry 25, 10, 4, 3, 11 and 2%, and the other 156 together 45%.", "These are the 8 modes with the largest shares of the heat on this mesh of 63 wavevectors, each with its number of equivalent wavevectors, its frequency, speed and lifetime, and their joint share: branch 1 at q = (1/7, 1/3, 0), ×4, 26 cm⁻¹, 2.1 km/s, 0.19 ps, 15.2%; branch 5 at q = (1/7, 0, 0), ×2, 49 cm⁻¹, 3.5 km/s, 0.06 ps, 8.2%; branch 2 at q = (0, 1/3, 0), ×2, 17 cm⁻¹, 2.4 km/s, 0.14 ps, 4.2%; branch 1 at q = (0, 1/3, 0), ×2, 12 cm⁻¹, 1.7 km/s, 0.27 ps, 3.9%; branch 2 at q = (1/7, 0, −1/3), ×2, 27 cm⁻¹, 1.7 km/s, 0.08 ps, 3.0%; branch 1 at q = (1/7, 0, 0), ×2, 22 cm⁻¹, 2.1 km/s, 0.05 ps, 2.5%; branch 97 at q = (1/7, 1/3, 1/3), ×4, 1089 cm⁻¹, 1.2 km/s, 0.24 ps, 2.5%; branch 68 at q = (1/7, 1/3, −1/3), ×4, 541 cm⁻¹, 0.87 km/s, 0.30 ps, 2.4%. The modes nearest Γ also stand for the longer waves that the mesh misses, so their shares, and those of the lowest frequencies, depend on the mesh. The four-phonon rates are sampled at random, so the lifetime and share of a mode that is scattered mostly that way can be far off.", "It would be 5% higher without four-phonon scattering, the same with one isotope of each element, and the same by relaxation times, which treat every collision as resisting the flow. Tunnelling between modes gives 100% of it, or 3.4 W/(m K), which is left out of the shares of the heat above. In grains of 100 nm, whose walls scatter every phonon, it is 3.40 W/(m K), or 100% as much. That includes 3.4 W/(m K) of tunnelling, which was calculated again with the walls' scattering added to the modes' widths. Of the heat in those grains, tunnelling aside, half is carried below 49 cm⁻¹ and nine tenths below 1088, and the lowest three branches carry 40%. Tunnelling isn't calculated again for the mean values without four-phonon scattering and with one isotope of each element, but is held at 3.4 W/(m K).", "By the fitted force constants, the lowest optical mode at Γ is 26 cm⁻¹, moving the atoms mostly along c, with 43% of its kinetic energy on Sn, 28% on O (11% on O1 and 10% on O3) and 18% on P; and the lowest mode of the waves that double the cell, at q = (0, 1/2, 0), is 18 cm⁻¹, moving the atoms mostly along c, with 38% of its kinetic energy on Sn, 28% on O (10% on O1), 18% on P and 12% on C. Under 40 cm⁻¹ the fit can be off by tens of cm⁻¹, and can hide a weak instability. A mode can be low because its atoms are heavy, so these shares needn't show which atom is held most loosely.", "At 600 K its phonons are strongly damped. Heat then also shifts their frequencies, which is left out, and can change the value by a third or more. The widths and the four-phonon share may be too high, and the conductivity too low, since the crystal has stiff bonds, with phonons up to 3162 cm⁻¹, and where such bonds swing, as in a molecular ion, this method can overstate four-phonon scattering. Hydrogen's zero-point motion is large, and its effect on the force constants is left out. In our test, r²SCAN gave LiH 1.5 times its measured conductivity, and NaH 3 times a pressed pellet's.", "In its harmonic spectrum, by frozen waves, a mode at Γ or on the zone's boundary is too soft, beside the calculation's noise, to be sure of its frequency or that it's real.", "The remaining notes are on the crystal's structure and ground state.", "Its volume ends 7% smaller than in the measured structure from which it began. The calculation leaves out thermal and zero-point expansion."]}, "run_times": {"this_property": ["Drawing of randomly displaced supercells: 9 s on 4 vCPUs (AMD EPYC).", "r²SCAN+rVV10 single point, 74 runs: from 4 s (162 atoms, 2 k-points) to 50 s (270 atoms, 4 k-points) on 16 vCPUs, summing to 24 min.", "r²SCAN DFPT permittivity and Born charges with their ground state (54 atoms, 18 k-points, further k-points of its own for the field's response): 13 s on 16 vCPUs (AMD EPYC).", "phono3py and FourPhonon, phonon Boltzmann transport with three-phonon scattering and randomly sampled four-phonon processes, after a fit of force constants to given forces (54 atoms, 63 three-phonon q-points): 25 min on 16 vCPUs (Intel Xeon).", "Together these used 13 vCPU-hours."]}}